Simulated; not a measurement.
{"material": "amorphous Mg₄₅Hf₃₁Zr₂₄ oxide", "nominal_atomic_percent": {"Hf": 12.16, "Mg": 17.65, "O": 60.78, "Zr": 9.41}, "how_its_cells_were_made": "The learned potential PET-MAD-S 1.6 cooled 6 melts of about 99 atoms (starting temperature 3900 to 4500 K) at 86 to 99 K/ps, with its pressure corrected to DFT's, to 45% of their starting temperature, and then to 300 K in a few ps. VASP, in r²SCAN+rVV10 without spin, then relaxed each glass's atoms and volume at 0 K. Springs kept the hot anions from pairing. So fast a quench leaves more disorder than a real glass has, and the composition may really crystallise or unmix.", "cell": "Number 4 of 6. One cell's values scatter about the glass's.", "atoms_in_the_cell": {"Hf": 12, "Mg": 17, "O": 59, "Zr": 9}, "structure": {"method": "A learned potential's quench, last relaxed in r²SCAN+rVV10 by our DFT code.", "cubic_cell_side_angstrom": 10.752, "positions_angstrom": {"Hf": [[1.6, 0.92, 2.92], [10.16, 2.49, 9.76], [6.51, 0.11, 10.54], [5.43, 6.29, 1.1], [9.5, 10.72, 0.76], [7.71, 5.44, 9.5], [4.86, 1.42, 5.15], [2.39, 7.74, 8.54], [7.15, 2.21, 7.36], [10.06, 9.19, 6.53], [4.21, 9.59, 2.95], [7.97, 6.87, 6.69]], "Mg": [[8.89, 4.28, 4.13], [2.52, 2.63, 7.99], [3.61, 10.46, 10.71], [7.0, 9.94, 5.45], [3.49, 3.65, 2.31], [0.51, 5.2, 7.68], [4.53, 0.18, 8.02], [0.46, 4.13, 2.1], [5.02, 5.22, 7.54], [6.07, 1.22, 2.48], [9.23, 0.81, 3.79], [5.47, 7.76, 9.06], [2.79, 6.58, 2.45], [1.25, 8.98, 0.95], [7.84, 7.22, 3.96], [10.14, 7.44, 9.3], [1.18, 10.31, 8.88]], "O": [[7.44, 3.86, 2.83], [8.38, 1.16, 10.34], [6.41, 3.83, 8.27], [0.21, 0.67, 10.2], [4.63, 5.22, 2.7], [10.31, 5.3, 3.37], [1.31, 7.82, 2.39], [8.9, 10.53, 5.48], [1.8, 2.78, 2.62], [2.61, 10.31, 1.76], [8.61, 8.48, 7.77], [9.16, 6.31, 10.63], [0.87, 0.95, 4.77], [3.94, 6.49, 10.29], [5.26, 9.69, 9.46], [4.31, 7.82, 2.06], [1.18, 6.3, 9.39], [6.2, 2.93, 5.67], [9.26, 5.73, 7.98], [6.36, 4.59, 0.18], [6.97, 6.79, 2.3], [3.26, 0.43, 4.09], [6.17, 1.36, 8.87], [3.61, 8.77, 4.82], [2.3, 9.14, 10.07], [9.3, 2.53, 4.81], [3.6, 1.35, 9.42], [4.14, 7.2, 7.65], [0.53, 0.22, 7.13], [5.17, 10.54, 1.34], [6.72, 7.17, 10.5], [0.89, 8.91, 5.2], [6.1, 2.01, 0.64], [6.08, 0.52, 6.55], [6.56, 6.38, 8.05], [5.78, 10.67, 3.97], [3.72, 4.11, 8.57], [9.29, 7.97, 2.88], [9.61, 7.39, 5.52], [10.58, 0.13, 2.43], [1.97, 5.15, 1.39], [6.89, 8.06, 5.44], [1.78, 6.57, 6.87], [7.76, 9.59, 0.67], [10.15, 8.85, 0.22], [10.01, 2.87, 1.06], [3.78, 3.56, 0.42], [9.15, 2.16, 7.79], [2.14, 6.21, 4.23], [7.59, 5.46, 5.03], [8.56, 3.7, 9.96], [4.7, 5.36, 5.58], [0.49, 8.59, 8.15], [3.44, 1.39, 6.57], [2.92, 9.66, 7.55], [4.89, 2.63, 3.46], [0.97, 3.4, 6.84], [8.06, 1.14, 2.22], [1.09, 3.52, 9.44]], "Zr": [[10.55, 1.97, 6.22], [5.05, 2.97, 9.8], [2.23, 10.29, 5.77], [5.9, 4.45, 4.17], [3.33, 6.88, 5.64], [7.9, 3.0, 1.07], [8.42, 7.71, 1.09], [0.25, 7.16, 3.89], [2.5, 4.93, 10.26]]}}, "density": {"method": "The volume that VASP's r²SCAN+rVV10 gave after the learned potential's quench.", "known_error": "It was 4% from the measured density (root mean square) in 45 oxide glasses and dense films.", "g_per_cm3": 5.77}, "thermal_conductivity": {"method": "Calculated by the harmonic theory of Allen and Feldman, in r²SCAN+rVV10 without spin, by our plane-wave PAW DFT code. That relaxed the cell's atoms again at its volume, to 0.003 eV/Å, and found its force constants by perturbation theory, at 500 eV and Γ. They were interpolated to 4×4×4 wavevectors, with the long-ranged forces of the Born charges. A mode's diffusivity sums its couplings to the others by the heat flux, and we gave that sum's delta function a Gaussian's standard deviation of 1.2 meV, which is four spacings of the lower half of the modes. The modes have Bose–Einstein statistics, and the structure is frozen at every temperature. Anharmonicity, the long free paths of sound waves, any electrons' heat and a film's interfaces are left out.", "known_error": "It usually reads low, and it failed its check on films. For about 55 bulk oxide glasses at room temperature, it gave a median 0.8 of the measured value, and 0.65 to 1.1 for eight in ten. About a quarter of those were measured as diffusivities, which we multiplied by our own heat capacities. For 19 oxide and nitride films the median was 0.8 too, but that range was 0.5 to 1.6, and it predicted the changes between one laboratory's films no better than assuming none. In–Zn and In–Ga–Zn oxides read 0.45 to 0.75, and no oxide of Hf or Zr could be checked. Other temperatures are nearly unchecked, and the cold values can be much lower still, as Si₃N₄'s was at 100 K.", "at_300_k_w_per_m_k": 0.894, "along_x_y_and_z_at_300_k_w_per_m_k": [0.9, 0.889, 0.894], "by_temperature_w_per_m_k": {"100 K": 0.421, "150 K": 0.602, "200 K": 0.735, "250 K": 0.829, "300 K": 0.894, "400 K": 0.974, "500 K": 1.02, "600 K": 1.04}}, "dielectric_response": {"method": "Perturbation theory in r²SCAN+rVV10 by our DFT code, on a shifted 2×2×2 mesh, with the ions' part from the harmonic modes at Γ. One soft mode can dominate that part in a cell.", "known_error": "These weren't themselves checked against measurements. In 356 oxide cells both constants were a median 2% above those of a method in VASP, whose static constant erred by about 25% against measured oxides. That one was 1.6 to 1.8 times too high for five of nine films with much La or Zr, and only 0.4 to 0.6 of the four highest measured constants, those of Nb₂O₅, SrTa₂O₆, LaLuO₃ and a bismuth borate.", "electronic_dielectric_constant": 3.68, "static_dielectric_constant": 14.2, "mean_born_charges_e": {"Hf": 4.64, "Mg": 2.08, "O": -2.26, "Zr": 4.74}}, "run_times": ["r²SCAN+rVV10 relaxation, perturbation theory with a field and Allen–Feldman sums in our DFT code (97 atoms): 591 s on 16 vCPUs (AMD EPYC)."]}